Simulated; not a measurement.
{"formula": "K3Li3MgI8", "space_group": "R-3m", "property": "Bader charges", "method": {"name": "r²SCAN+rVV10, with Bader's analysis of the density", "program": "our DFT code", "known_error": "In our tests on over 100 crystals, our DFT code's and VASP's mean charges of an element differed by 0.01 e in the median, and by about 0.3 e at most, in perchlorates, where our DFT code's match a calculation with all the electrons."}, "notes": ["A Bader charge is not an oxidation state: in a salt it's usually smaller, and in an alloy it also counts how the atoms share the space.", "Our own script averages the atoms' charges, and gives any maximum of the density on a bond between two like atoms of a non-metal or metalloid to those atoms.", "The values leave out spin–orbit coupling.", "The remaining notes are on the crystal's structure and ground state.", "The gap of a halide in r²SCAN+rVV10 is typically 25 to 35% too narrow, by our tests.", "With spin–orbit coupling a gap in r²SCAN+rVV10 is usually too narrow, so it needn't be nearer the real one than the gap without."], "values": {"mean_charges_e": {"K": 0.82, "Li": 0.91, "Mg": 1.68, "I": -0.86}, "mean_basin_volumes_Å3": {"K": 22.3, "Li": 4.4, "Mg": 6.8, "I": 53.6}}, "structure": {"cell": {"a": 8.771, "c": 23.859}, "sites": [["K", "9d", 0.5, 0, 0.5], ["Li", "9e", 0.5, 0, 0], ["Mg", "3a", 0, 0, 0], ["I", "6c", 0, 0, 0.2639], ["I", "18h", 0.1636, 0.8364, 0.0681]], "relaxed_in": "r²SCAN+rVV10", "starting_structure": "a calculated one from the Alexandria database"}, "ground_state": {"method": "r²SCAN+rVV10", "program": "our DFT code", "energy_above_hull_meV_per_atom": 30, "magnetic_order": "none"}, "notes_on_the_results": {"notes": ["The basins leave out 3% of the cell, where the density is under 0.001 electrons per bohr³."]}, "run_times": {"this_property": ["Our DFT code, r²SCAN+rVV10 single point with Bader charges (15 atoms, 108 k-points): 15 s on 16 vCPUs (Intel Xeon)."]}}